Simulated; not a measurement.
{"film": "amorphous In–Zn oxide (In:Zn = 2:1)", "defect": "one added H", "series": "Added H atoms in amorphous In–Zn oxide (In:Zn = 2:1), from site to site", "method": "Plane-wave PAW DFT in our DFT code, at the one k-point (¼, ¼, ¼) and at the film's own fixed lattice. r²SCAN found the structures, with the middle of a smooth cutoff at 330 eV in the searches and then at 540 eV. HSE06, DD-PBE0 and HISS are single points at those structures, at 510 eV. DD-PBE0 has 1/ε∞ = 0.246 of exact exchange, by the film's calculated ε∞, and HISS is a double range-separated hybrid. An even number of electrons was relaxed without spin, and then tested for a lower magnetic state in r²SCAN, but in the hybrids only at saddles with a narrow gap. \"HSE06, relaxed\" is no single point, but has each structure converged again in HSE06. At each charge DFT relaxed starting structures about the site, and for a full shell that stayed there a learned potential proposed more. The lowest form at the site was taken, which needn't be the lowest in the cell. Where hops were searched, it then settled, step by step, into any lower minimum that it reaches with its electrons kept, either over less than 0.2 eV or, if that minimum is no hop away, by a way no higher than its lowest hop. Values are for the settled form unless they say otherwise. H was searched throughout one sphere, of radius 3.5 Å about an O, so its forms lie at different places. At +1 it's a hydroxyl. At −1 it was searched as H⁻ on metal, and separately as a hydroxyl beside two electrons that metals trap within 4.2 Å of the H, and a level takes the lower of those in each method unless it says otherwise. That second search mostly began by drawing two metals together as the O between them made way. It had no learned potential, hops or settling, so how fast its form arises is unknown, and charge 0 wasn't started from it. A formation energy has the Fermi level at the conduction edge, counts O from ½O₂ and H from ½H₂ at rest, and has Kumagai and Oba's correction for a charge's images. A level (q/q′) is the Fermi level at which those charges tie. Levels are counted from the same method's conduction edge in the perfect cell, with its atoms at rest, so a negative one is in the gap and a positive one in the band. That edge is at Γ, from a 2×2×2 mesh. Electrons that spread over more than a quarter of the atoms are the band's, and give no value. Atoms' shares and charges, lengths and harmonic wavenumbers are r²SCAN's. A free energy adds the ideal gas and three modes for each atom that comes or goes, and no other change in the film's vibrations or edges. To see whether the glass itself had relaxed, each full shell's form was undone, with any missing O put back in the best of up to 25 holes. A form one hop away wasn't, and may include such a gain. It's the end of one of the lowest few hops, and others may end lower. In, Ga and Zn count as bonded to O within 2.65, 2.35 and 2.5 Å, and to H within 2.45, 2.2 and 2.25. A bond to O is broken or made if it passes that by 0.15 Å on both sides. Coordinates are in Å from the O, the vacant site, the H or the middle of two H.", "film's_making": "The film is modelled by 8 cubic, periodic and stoichiometric cells of 168 atoms, with no surface and no hydrogen of their own. A learned potential cooled each from a melt, at 30 K/ps from 1,900 to 700 K, at no pressure. Most compositions were cooled more slowly, but those like this one then tend to crystallise. r²SCAN relaxed the cells to zero pressure, though a cube keeps a shear stress of about 1 GPa, and aged them: it put a vacancy (neutral, and +2) or a proton at each O, or a hydride beside each metal atom, relaxed, undid that and relaxed again, and kept any form that was over 0.04 eV lower with no O–O or metal–metal bond. A wider search can still find lower ones. A sputtered or ALD film isn't made so, and its structure may differ.", "known_errors": "At 34 sites r²SCAN's search was repeated with twice the effort and another seed. Of their 60 forms, 49 kept their energy within 0.05 eV. Seven came out lower, by up to 0.4 eV (about 30% of r²SCAN's gap), and four higher, by up to 0.75. Forms in five compositions were relaxed again in cells eight times as large, in r²SCAN at the lower cutoff and with no new search. Some bare vacancies then gave their electrons to the band, and fell by 0.4 to 1.5 eV (30% of r²SCAN's gap or more), so the small cell can hold forms that a film wouldn't. They were all three neutral ones whose filled level lay within 0.3 eV of the conduction edge, three of 13 from there to 0.7, and seven of nine at +1 within 0.6, but none of 13 deeper forms. With electrons kept at the defect, 39 levels moved by 0.05 eV (root mean square; 4% of that gap), and 81 formation energies by 0.06, but 20 others, in which more than five atoms move over 0.5 Å, by 0.18 (15%). At the same structures, 16 r²SCAN levels differed in VASP by 0.04 eV, and 40 formation energies by 0.07 (root mean squares; 3 and 5% of the gap). From each method's conduction edge, 29 levels lay on average 0.57 eV higher in r²SCAN than in the RPA with G₀W₀'s edge, and 0.40 higher in HSE06 (19 and 14% of G₀W₀'s gap). DD-PBE0's and HISS's differed from the RPA's by 2 and 5% of it (root mean squares), though their gaps are 17% wider. Those tests were made before the hydroxyl was searched at −1. With about twice the starts its energy stayed within 0.05 eV at 17 of 24 sites, fell at six, by up to 0.3 eV (about 25% of r²SCAN's gap), and rose at one, by 0.4. A site then also starts from the whole cell's other minima, which lowered about one in eight, by a median of 0.3 eV and up to 1.2. Others may be missed by as much. In cells eight times as large, 20 forms with two electrons trapped beside one H were relaxed again too. Five of the nine whose filled level lay over r²SCAN's conduction edge or within 0.3 eV of it gave them to the band, but none of 11 deeper ones. With their electrons kept, their levels moved by 0.05 eV (root mean square; 3% of r²SCAN's gap). With the hydroxyl, 13 r²SCAN levels differed in VASP by 0.02 eV (2% of the gap), and 11 lay on average 0.57 eV over the RPA's, HSE06's 0.36 over, DD-PBE0's 0.04 under and HISS's 0.06 over (19, 12, 1 and 2% of G₀W₀'s gap). The correction for images puts its whole charge at the H, which by a model of two point charges lowers its level by about 0.02 eV.", "lab_check": "We found no measured thermodynamic level or formation energy of this defect in an amorphous film, so those and their trends with composition are unchecked. r²SCAN and HSE06 make H a shallow donor in crystalline ZnO, In₂O₃ and β-Ga₂O₃, as H or muonium is observed to be, while DD-PBE0 and HISS put its (+1/−1) level 0.3 eV under β-Ga₂O₃'s conduction edge. In dense amorphous InGaZnO₄ each method makes the lowest H⁺ stabler than the lowest H⁻ up to the conduction edge, in all eight cells, and in HSE06 no neutral atom was stable at any of 58 sites, as measured carriers and muons imply. A hydroxyl beside two trapped electrons, which was searched after that check, is stabler than the cell's lowest H⁺ at the edge in one of them in DD-PBE0 and HISS, and in none in r²SCAN or HSE06. With no bar set, H⁻'s filled level there (at the 50 or so sites where it stood out from the valence band) was on average 27% shallower in HSE06 than a measured state that grows with H but may be OH's, and 3 to 6% deeper in HISS and DD-PBE0. Five of hydrogen's harmonic wavenumbers in crystalline ZnO and In₂O₃ were 5.3% from measured ones in r²SCAN (root mean square, with the stretches' anharmonicity taken out), which just misses our bar of 5%. HSE06's gap of amorphous InGaZnO₄ is 21% under measured ones, and DD-PBE0's and HISS's are 8 to 9% over.", "cell": {"atoms": "In48 Zn24 O96", "side_Å": 13.01, "film's_density_g/cm³": 6.48}, "site": "cell 6, site 77, an O that was chosen at random, apart from its cell's others", "cell's_gap_eV": {"r²SCAN": 0.78, "HSE06": 1.84, "DD-PBE0": 2.48, "HISS": 2.74, "HSE06, relaxed": 1.9}, "calculated_static_permittivity_in_the_correction": 14.2, "charges": [{"charge": "+1", "starting_structures": "49, of which 9 went to another place or bonding", "hydrogen_is": "a hydroxyl", "hydrogen": [{"nearest_O_Å": 0.983, "next_O_Å": 1.99, "between_those_O_Å": 2.97, "nearest_O's_metals": "Zn at 1.99 Å (4 O), In at 2.30 Å (6 O), In at 2.46 Å (6 O)", "Bader_charge_e": 0.59}], "from_the_chosen_site_Å": 2.5, "film's_change": {"furthest_move": "O by 0.56 Å", "move_over_0.5_Å": "1 O", "bonds_broken": "2 Zn–O"}, "atoms_within_3.5_Å_xyz": "H 0.00 0.00 0.00; O -0.10 0.15 0.97; O 0.23 -0.14 -1.97; Zn -0.77 -1.58 1.69; O -1.14 -2.30 -0.12; Zn 0.41 -1.99 -1.62; In 1.95 0.87 1.72; In -1.06 1.45 -2.24; In -0.67 2.53 1.21; Zn 1.91 -2.17 0.69; O 2.98 -0.38 0.36; O 1.46 2.62 0.42; O -1.91 2.46 -0.54; In -2.91 -1.56 -0.93; O -2.81 0.19 -2.04; O 0.39 1.88 2.91", "H's_wavenumbers_cm⁻¹": [3394, 1041, 885], "formation_energy_eV": {"r²SCAN": -1.4, "HSE06": -1.27, "DD-PBE0": -0.99, "HISS": -0.94, "HSE06, relaxed": -1.26}, "of_which_the_images'_correction_in_r²SCAN_eV": 0.1, "to_add_for_a_free_energy_eV": {"for its H, against 0.05 bar of H₂": {"100 °C": 0.45}}}, {"charge": "0", "searched_without": "any start from the hydroxyl beside trapped electrons, which with one electron may be a form too, and the lowest", "starting_structures": "2, of which 1 trapped their charge elsewhere in the film and 1 gave electrons to the conduction band", "no_form": "r²SCAN found none here, and the hybrids weren't tried."}, {"charge": "−1", "searched_as": "H⁻ on metal", "starting_structures": "45, of which 4 went to another place or bonding and 15 gave electrons to the conduction band", "hydrogen_is": "H on metal", "hydrogen": [{"nearest_O_Å": 2.653, "its_metals": "Zn at 1.74 Å (3 O), In at 1.85 Å (4 O)", "Bader_charge_e": -0.4}], "from_the_chosen_site_Å": 1.08, "film's_change": {"furthest_move": "O by 1.66 Å", "move_over_0.5_Å": "3 O and 3 Zn", "bonds_broken": "5 In–O and 4 Zn–O", "bonds_made": "4 In–O and 2 Zn–O"}, "atoms_within_3.5_Å_xyz": "H 0.00 0.00 0.00; Zn 0.50 -1.58 -0.52; In -1.43 1.08 -0.46; O -1.00 -1.73 -1.74; O 2.25 1.40 -0.83; Zn 1.68 0.33 -2.26; O -0.65 0.10 2.77; Zn 1.25 2.68 0.21; O -0.40 2.87 -0.78; O 2.41 -0.55 1.96; O 1.77 -1.65 -2.14; O -3.22 -0.04 -0.39; O 1.59 -2.91 0.36; O 0.99 2.51 2.10; Zn 3.37 0.43 0.48; O -1.73 -2.54 1.56; Zn 1.28 -2.35 2.19; O -2.41 2.30 1.07", "H's_wavenumbers_cm⁻¹": [1446, 925, 524], "formation_energy_eV": {"r²SCAN": 1.41, "HSE06": 1.31, "DD-PBE0": 1.02, "HISS": 0.91, "HSE06, relaxed": 1.26}, "of_which_the_images'_correction_in_r²SCAN_eV": 0.1}, {"charge": "−1", "searched_as": "a hydroxyl beside two trapped electrons", "starting_structures": "96, of which 75 gave electrons to the conduction band, 8 went to another place or bonding and 2 trapped their charge elsewhere in the film", "hydrogen_is": "a hydroxyl", "hydrogen": [{"nearest_O_Å": 0.982, "next_O_Å": 1.99, "between_those_O_Å": 2.97, "nearest_O's_metals": "Zn at 2.09 Å (3 O), In at 2.33 Å (6 O), In at 2.35 Å (6 O)", "Bader_charge_e": 0.58}], "trapped_electrons": {"of_the_highest_filled_level": "In with 4 O has 23% (and gains 0.77 e), Zn with 3 O has 14% (and gains 0.26 e)", "closest_of_those_metals": "In–Zn at 2.65 Å, against 3.42 in the perfect film"}, "from_the_chosen_site_Å": 2.47, "film's_change": {"furthest_move": "O by 1.30 Å", "move_over_0.5_Å": "3 O and 1 Zn", "bonds_broken": "1 In–O and 2 Zn–O", "bonds_made": "2 In–O and 1 Zn–O"}, "atoms_within_3.5_Å_xyz": "H 0.00 0.00 0.00; O -0.19 0.14 0.95; O 0.23 -0.19 -1.97; Zn -1.25 -1.62 1.31; Zn 0.57 -2.01 -1.55; O 0.02 -2.68 0.29; In 1.91 0.78 1.76; In -0.69 2.42 1.23; In -1.10 1.35 -2.22; O 2.90 -0.47 0.37; O 1.42 2.57 0.46; Zn 1.85 -2.41 0.76; O -1.90 2.47 -0.54; In -2.84 -1.66 -0.81; O 0.39 1.79 2.96; O -2.87 0.15 -1.97", "H's_wavenumbers_cm⁻¹": [3405, 1026, 902], "trapped_electrons'_Kohn–Sham_level_eV": {"r²SCAN": -0.02, "HSE06": -0.52, "DD-PBE0": -1.14, "HISS": -0.98, "HSE06, relaxed": -0.7}, "formation_energy_eV": {"r²SCAN": 0.7, "HSE06": 0.38, "DD-PBE0": 0.1, "HISS": 0.03, "HSE06, relaxed": 0.33}, "of_which_the_images'_correction_in_r²SCAN_eV": 0.07, "to_add_for_a_free_energy_eV": {"for its H, against 0.05 bar of H₂": {"100 °C": 0.45}}, "relaxed_at_+1,_in_r²SCAN_at_the_lower_cutoff": {"over_the_form_given_at_+1_eV": 0.01, "film's_furthest_atom_from_its_first_place_Å": 0.56}}], "level_(+1/−1)_from_the_conduction_edge_eV": {"r²SCAN": 1.05, "HSE06": 0.83, "DD-PBE0": 0.54, "HISS": 0.48, "HSE06, relaxed": 0.8}, "that_level_with_each_form_at_−1_eV": {"searched as H⁻ on metal": {"r²SCAN": 1.41, "HSE06": 1.29, "DD-PBE0": 1.0, "HISS": 0.92, "HSE06, relaxed": 1.26}, "searched as a hydroxyl beside two trapped electrons": {"r²SCAN": 1.05, "HSE06": 0.83, "DD-PBE0": 0.54, "HISS": 0.48, "HSE06, relaxed": 0.8}}, "stable_charge_at_the_conduction_edge,_before_any_hop": {"r²SCAN": "+1", "HSE06": "+1", "DD-PBE0": "+1", "HISS": "+1", "HSE06, relaxed": "+1"}, "those_methods_agree_on_it": true, "notes": ["In the first form at −1, the film doesn't go back once the defect is undone, but in r²SCAN stays 0.05 eV over where it began.", "In the second form at −1, in r²SCAN, the highest filled level lies over the conduction edge or within 0.3 eV of it, so in a larger cell the band may take its electrons."], "note_on_the_runs": "A run of rough relaxations has up to four, with the time of all and the steps of the longest.", "run_times": ["rough r²SCAN relaxations of a search, in our DFT code, 52 runs (168 to 169 atoms): 49 to 1,295 s each on 4 vCPUs (AMD EPYC, Intel Xeon).", "relaxations with a learned potential, and not DFT, 2 runs (169 atoms): 7 to 10 s each on one shared H100.", "rough r²SCAN relaxations of a search, in our DFT code, 5 runs (168 to 169 atoms): 58 to 208 s each on 8 vCPUs (AMD EPYC).", "r²SCAN relaxation and single point, in our DFT code, 5 runs (168 to 169 atoms): 149 to 281 s each on 8 vCPUs (AMD EPYC).", "single points in HSE06, DD-PBE0, HISS, with the search for lower states, in our DFT code, 3 runs (168 to 169 atoms): 42 to 54 s each on one H200.", "HSE06 relaxation and single point, in our DFT code, 3 runs (168 to 169 atoms): 20 to 22 s each on one H200.", "r²SCAN force constants by finite differences, in our DFT code, 3 runs (169 atoms): 220 to 1,196 s each on 8 vCPUs (AMD EPYC, Intel Xeon).", "the molecule H₂ in each method, in our DFT code (2 atoms): 141 s on 8 vCPUs (AMD EPYC).", "single points in HSE06, DD-PBE0, HISS, with the search for lower states, in our DFT code (169 atoms): 59 s on one H100.", "HSE06 relaxation and single point, in our DFT code (169 atoms): 28 s on one H100.", "single points in r²SCAN, HSE06, DD-PBE0, HISS, with the search for lower states, in our DFT code (168 atoms): 130 s on one H200.", "single points in HSE06, with the search for lower states, in our DFT code (168 atoms): 42 s on one H100."]}